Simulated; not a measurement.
{"formula": "AuScSnS3", "space_group": "Pnma", "property": "Mössbauer parameters", "of": {"nucleus": "119Sn"}, "method": {"name": "r²SCAN", "program": "dft", "known_error": "In our tests its isomer shifts missed 27 measured ones by 0.12 mm/s on average, and its splittings were typically a quarter off, and too large for tin(II)."}, "notes": ["The parameters are for atoms at rest. Velocities are for the γ ray of 23.87 keV. The splitting has the sign of eQVzz, for the excited level's tabulated quadrupole moment Q of −132 mb (Stone, IAEA, INDC(NDS)-0833, 2021).", "The isomer shift is against CaSnO₃ or SnO₂, from the density at the nucleus by a straight line that is fitted to the measured shifts of 27 sites. How well it ranks similar crystals hasn't been tested.", "Spin–orbit coupling is left out, which can move the gradients at and beside Au and Sn. In our tests it moved some heavy elements' by next to nothing, and Bi's in Bi₂Se₃ by over half.", "Where the asymmetry is near 1, the signs and Vzz's axis say little."], "caution": "The crystal's structure or ground state is in some doubt; see the notes after the results.", "values": {"sites": {"Sn": {"isomer_shift_mm_per_s": 3.25, "quadrupole_splitting_mm_per_s": -1.14, "Vzz_1e21_V_per_m2": 12.4, "asymmetry": 0.82, "Vzz_axis": "towards a neighbouring S"}}}, "structure": {"cell": {"a": 9.774, "b": 3.814, "c": 14.372}, "sites": [["Au", "4c", 0.1848, 0.25, 0.145], ["Sc", "4c", 0.1549, 0.25, 0.4577], ["Sn", "4c", 0.0329, 0.25, 0.7997], ["S", "4c", 0.0055, 0.25, 0.606], ["S", "4c", 0.1716, 0.25, 0.9852], ["S", "4c", 0.2785, 0.25, 0.2929]], "relaxed_in": "r²SCAN", "starting_structure": "a calculated one from the Open Quantum Materials Database"}, "ground_state": {"method": "r²SCAN", "program": "dft", "energy_above_hull_meV_per_atom": 31, "magnetic_order": "none"}, "notes_on_the_results": {"notes": ["By Löwdin's projections, Sn's valence shell holds 1.79 s and 1.81 p electrons, of which the p orbital along the axis of Vzz holds 0.51 electrons, and the two across it 0.65 each on average. These counts move charge from anions to cations, so they compare only between sites with like neighbours, and to about 0.03 electron. In our tests an imbalance of under 0.2 electron followed the gradient poorly. In a few test crystals an s electron was worth about +3.6 mm/s of shift, and a p electron −0.4.", "The remaining notes are on the crystal's structure and ground state.", "In r²SCAN, a gap as narrow as this crystal's is often half the real one, or less."]}, "run_times": {"this_property": ["r²SCAN single point with electric field gradients (24 atoms, 72 k-points): 20 s on 16 vCPUs (Intel Xeon).", "r²SCAN single point (24 atoms, 72 k-points): 20 s on 16 vCPUs (Intel Xeon).", "Together these used 11 vCPU-minutes."]}}